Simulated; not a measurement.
{"formula": "Ag3(NO3)2(N3)", "space_group": "Cmc2_1", "property": "dielectric response", "method": {"name": "r²SCAN perturbation theory, at 0 K", "program": "dft", "known_error": "In our tests against measurements, in r²SCAN, electronic permittivities under 5, in transition metals' compounds, were typically 10% off (4 crystals), and static ones under 20 were 4% off (85, mostly measured at room temperature)."}, "notes": ["The indices and the reflectance, at normal incidence, hold well below the gap and above the vibrations, and the polarisability is by Clausius and Mossotti's relation. A single permittivity is a mean over directions, and the single index and the reflectance follow from the mean electronic permittivity. The principal indices are listed lowest first, and the birefringence is their spread.", "Tensors have x along a and y in the plane of a and b, and a Born tensor is that of the atom at its site's listed position, with a row for each direction of the field. An element's sites are numbered in the structure's order.", "The listed frequencies are harmonic, at Γ and transverse, with each degenerate set given once. Stability away from Γ wasn't calculated.", "The static permittivity is for a cell that keeps its shape, so it leaves out any part from a piezoelectric strain.", "The remaining notes are on the crystal's structure and ground state.", "r²SCAN makes azides too stable beside N₂. So an azide can seem stable though the real one would release energy by giving off N₂.", "r²SCAN puts Cu's and Ag's filled d levels too high, so such a compound's gap is typically 0.8 to 1.5 eV too narrow, and can close."], "structure": {"cell": {"a": 13.205, "b": 5.857, "c": 9.278}, "sites": [["Ag", "4a", 0, 0.0774, 0], ["Ag", "8b", 0.1374, 0.4087, 0.4387], ["N", "4a", 0, 0.2939, 0.5876], ["N", "4a", 0, 0.3234, 0.713], ["N", "4a", 0, 0.3585, 0.8378], ["N", "8b", 0.1979, 0.1288, 0.1697], ["O", "8b", 0.1122, 0.1676, 0.2238], ["O", "8b", 0.2016, 0.0614, 0.0399], ["O", "8b", 0.2235, 0.3416, 0.7399]], "relaxed_in": "r²SCAN", "starting_structure": "a measured one from the Crystallography Open Database"}, "values": {"static_permittivity": 8.11, "electronic_permittivity": 3.7, "ionic_permittivity": 4.42, "refractive_index": 1.92, "principal_refractive_indices": [1.68, 1.861, 2.191], "birefringence": 0.511, "reflectance_below_the_gap": 0.1, "electronic_polarisability_Å3_per_formula_unit": 20.3, "static_permittivity_tensor": [[6.61, 0, 0], [0, 7.77, 0], [0, 0, 9.95]], "electronic_permittivity_tensor": [[3.46, 0, 0], [0, 2.82, 0], [0, 0, 4.8]], "born_charges_e": [{"site": "Ag1", "mean": 1.25, "tensor": [[1.55, 0, 0], [0, 0.91, 0.03], [0, -0.17, 1.28]]}, {"site": "Ag2", "mean": 1.31, "tensor": [[1.24, -0.03, 0], [-0.09, 1.09, 0.07], [0.12, -0.12, 1.61]]}, {"site": "N1", "mean": -1.53, "tensor": [[-0.34, 0, 0], [0, -0.37, -0.46], [0, -0.33, -3.88]]}, {"site": "N2", "mean": 1.88, "tensor": [[-0.31, 0, 0], [0, -0.16, 0.95], [0, 0.99, 6.12]]}, {"site": "N3", "mean": -1.49, "tensor": [[-0.34, 0, 0], [0, -0.36, -0.61], [0, -0.76, -3.77]]}, {"site": "N4", "mean": 1.96, "tensor": [[2.82, -0.16, -0.13], [-0.35, 0.45, 0.74], [0.13, 0.91, 2.62]]}, {"site": "O1", "mean": -1.16, "tensor": [[-1.83, 0.25, 0.46], [0.29, -0.54, -0.4], [0.39, -0.27, -1.1]]}, {"site": "O2", "mean": -1.17, "tensor": [[-0.97, 0.02, 0.14], [0.06, -0.57, -0.42], [0.05, -0.52, -1.97]]}, {"site": "O3", "mean": -1.0, "tensor": [[-1.53, -0.08, 0.51], [-0.04, -0.44, 0.17], [0.59, 0.24, -1.03]]}], "infrared_active_frequencies_cm-1": [29, 35, 35, 43, 54, 60, 63, 64, 71, 75, 78, 81, 97, 98, 100, 103, 105, 123, 126, 143, 145, 147, 151, 157, 173, 173, 188, 191, 203, 210, 211, 219, 219, 236, 244, 275, 301, 599, 606, 607, 714, 715, 716, 740, 741, 741, 796, 796, 801, 1060, 1061, 1061, 1298, 1322, 1335, 1342, 1354, 1410, 1412, 1432, 2064, 2139], "permittivity_that_each_adds": [0.07, 0.05, 0.19, 0.45, 0.2, 0.02, 0.35, 0.03, 0.36, 0.51, 0.02, 0.18, 0.05, 0.0, 0.15, 0.18, 0.01, 0.32, 0.04, 0.02, 0.03, 0.04, 0.21, 0.14, 0.26, 0.01, 0.07, 0.02, 0.02, 0.01, 0.02, 0.05, 0.02, 0.0, 0.01, 0.0, 0.0, 0.0, 0.0, 0.0, 0.0, 0.0, 0.0, 0.0, 0.0, 0.0, 0.0, 0.0, 0.0, 0.0, 0.0, 0.0, 0.02, 0.08, 0.0, 0.01, 0.01, 0.07, 0.01, 0.0, 0.1, 0.0], "other_optical_frequencies_cm-1": [31, 38, 52, 69, 92, 108, 129, 148, 170, 208, 211, 265, 598, 714, 740, 801, 1059, 1304, 1408], "highest_polar_longitudinal_frequency_cm-1": 2141}, "ground_state": {"method": "r²SCAN", "program": "dft", "energy_above_hull_meV_per_atom": 168, "magnetic_order": "none"}, "notes_on_the_results": {"notes": ["Of the 4.42 that the ions add to the mean permittivity, 0.51 comes from the vibration at 75 cm⁻¹ (kinetic energy 63% Ag and 27% O), 0.45 from that at 43 cm⁻¹ (85% Ag and 11% O) and 0.36 from that at 71 cm⁻¹ (65% O, 23% Ag and 12% N). The lowest vibration that adds 0.1 or more is at 35 cm⁻¹ (92% Ag), and adds 0.19. The polar vibrations' mean frequency, weighted by what each adds and taken over inverse squares, is 70 cm⁻¹. That leaves out those under 35 cm⁻¹, which together add only 0.07.", "The lowest optical vibration's kinetic energy is 87% Ag, and the highest one's 100% N."]}, "run_times": {"this_property": ["r²SCAN DFPT Γ-point phonons, permittivity and Born charges with their ground state (28 atoms, 48 k-points, further k-points of its own for the field's response): 1.7 min on 16 vCPUs (AMD EPYC).", "r²SCAN DFPT Γ-point phonons with their ground state (28 atoms, 192 k-points): 3.5 min on 16 vCPUs (AMD EPYC).", "Together these used 83 vCPU-minutes."]}}